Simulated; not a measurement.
{"formula": "DyAsO4", "space_group": "I4_1/amd", "property": "infrared spectrum", "method": {"name": "r²SCAN, from the harmonic vibrations at Γ and the Born charges", "program": "our DFT code", "known_error": "In our tests of r²SCAN on 200 measured infrared and Raman lines of 41 crystals, half of the frequencies were within 1.6% and nine in ten within 7%, soft ones worst, but no intensity was compared with a measurement; none of those tests used our PAW files with 4f in the core."}, "notes": ["By symmetry, the optical modes are 2A1g + 4B1g + B2g + 5Eg, seen in Raman spectra alone; 3A2u + 4Eu, seen in infrared spectra alone; and A1u + A2g + B1u + 2B2u, seen in neither.", "Only a few kinds of bond are examined in naming a mode's motion, so it may also stretch others.", "The lines are at their harmonic, transverse frequencies. Stability away from Γ wasn't calculated. Intensities are areas, averaged over directions and for a mole of the formula as it's written. A relative one has the largest as 100, and is null where symmetry forbids the line. Brackets give the direction of the field that is absorbed. Only the main shares of the kinetic energy are given.", "The remaining notes are on the crystal's structure and ground state.", "Dy is calculated as trivalent, with its 4f electrons held in the core, so their moment and levels are left out. Its PAW file is pslibrary's, regenerated with an added f projector that was set by agreement with VASP.", "The gap in r²SCAN is usually too narrow, but the 4f levels that are left out, above all Pr's and Tb's, can really lie inside a wide gap, and make the real one narrower still."], "values": {"infrared_active_lines": 7, "strongest_line_cm-1": 793, "its_intensity_km_per_mol": 1638, "total_intensity_km_per_mol": 3903, "highest_polar_longitudinal_frequency_cm-1": 938, "lines": [{"frequency_cm-1": 92, "symmetry": "B1u", "relative_intensity": null, "raman_active": false, "kinetic_energy": "O 100%", "motion": "turns AsO₄ groups"}, {"frequency_cm-1": 113, "symmetry": "Eg", "relative_intensity": null, "raman_active": true, "kinetic_energy": "Dy 50%, As 32%, O 18%"}, {"frequency_cm-1": 132, "symmetry": "B1g", "relative_intensity": null, "raman_active": true, "kinetic_energy": "Dy 90%"}, {"frequency_cm-1": 158, "symmetry": "Eg", "relative_intensity": null, "raman_active": true, "kinetic_energy": "O 59%, Dy 35%"}, {"frequency_cm-1": 180, "symmetry": "Eu (⊥ c)", "relative_intensity": 20, "raman_active": false, "kinetic_energy": "Dy 44%, O 29%, As 27%"}, {"frequency_cm-1": 201, "symmetry": "A2g", "relative_intensity": null, "raman_active": false, "kinetic_energy": "O 100%", "motion": "turns AsO₄ groups"}, {"frequency_cm-1": 228, "symmetry": "B2g", "relative_intensity": null, "raman_active": true, "kinetic_energy": "O 100%", "motion": "bends AsO₄ groups"}, {"frequency_cm-1": 232, "symmetry": "A2u (∥ c)", "relative_intensity": 23, "raman_active": false, "kinetic_energy": "Dy 45%, O 37%, As 18%", "motion": "stretches Dy–O"}, {"frequency_cm-1": 243, "symmetry": "B1g", "relative_intensity": null, "raman_active": true, "kinetic_energy": "As 54%, O 36%", "motion": "shifts AsO₄ groups"}, {"frequency_cm-1": 245, "symmetry": "Eg", "relative_intensity": null, "raman_active": true, "kinetic_energy": "O 53%, As 33%", "motion": "stretches Dy–O"}, {"frequency_cm-1": 303, "symmetry": "Eu (⊥ c)", "relative_intensity": 0, "raman_active": false, "kinetic_energy": "O 86%", "motion": "turns AsO₄ groups"}, {"frequency_cm-1": 333, "symmetry": "Eu (⊥ c)", "relative_intensity": 29, "raman_active": false, "kinetic_energy": "O 82%, As 18%", "motion": "bends AsO₄ groups"}, {"frequency_cm-1": 339, "symmetry": "A1u", "relative_intensity": null, "raman_active": false, "kinetic_energy": "O 100%", "motion": "bends AsO₄ groups"}, {"frequency_cm-1": 401, "symmetry": "A1g", "relative_intensity": null, "raman_active": true, "kinetic_energy": "O 100%", "motion": "bends AsO₄ groups"}, {"frequency_cm-1": 428, "symmetry": "Eg", "relative_intensity": null, "raman_active": true, "kinetic_energy": "O 86%", "motion": "bends AsO₄ groups"}, {"frequency_cm-1": 445, "symmetry": "A2u (∥ c)", "relative_intensity": 23, "raman_active": false, "kinetic_energy": "O 61%, As 38%", "motion": "bends AsO₄ groups"}, {"frequency_cm-1": 488, "symmetry": "B2u", "relative_intensity": null, "raman_active": false, "kinetic_energy": "O 100%", "motion": "bends AsO₄ groups"}, {"frequency_cm-1": 498, "symmetry": "B1g", "relative_intensity": null, "raman_active": true, "kinetic_energy": "O 77%, As 23%", "motion": "bends AsO₄ groups"}, {"frequency_cm-1": 793, "symmetry": "Eu (⊥ c)", "relative_intensity": 100, "raman_active": false, "kinetic_energy": "O 82%, As 18%", "motion": "stretches As–O antisymmetrically"}, {"frequency_cm-1": 824, "symmetry": "Eg", "relative_intensity": null, "raman_active": true, "kinetic_energy": "O 83%, As 17%", "motion": "stretches As–O antisymmetrically"}, {"frequency_cm-1": 854, "symmetry": "A2u (∥ c)", "relative_intensity": 43, "raman_active": false, "kinetic_energy": "O 81%, As 19%", "motion": "stretches As–O antisymmetrically"}, {"frequency_cm-1": 876, "symmetry": "B2u", "relative_intensity": null, "raman_active": false, "kinetic_energy": "O 100%", "motion": "stretches As–O symmetrically"}, {"frequency_cm-1": 877, "symmetry": "B1g", "relative_intensity": null, "raman_active": true, "kinetic_energy": "O 84%, As 16%", "motion": "stretches As–O antisymmetrically"}, {"frequency_cm-1": 890, "symmetry": "A1g", "relative_intensity": null, "raman_active": true, "kinetic_energy": "O 100%", "motion": "stretches As–O symmetrically"}]}, "structure": {"origin_choice": 2, "cell": {"a": 7.058, "c": 6.285}, "sites": [["Dy", "4a", 0, 0.75, 0.125], ["As", "4b", 0, 0.25, 0.375], ["O", "16h", 0, 0.0684, 0.2005]], "relaxed_in": "r²SCAN", "starting_structure": "a measured one from the Crystallography Open Database"}, "measured": ["The measured highest Raman-active phonon that isn't an LO mode is 893 cm⁻¹, the highest Raman-active mode, at room temperature, by Raman scattering, on a single crystal (Barros de Oliveira, thesis, 2012).", "A measured frequency includes anharmonicity, which a harmonic one leaves out, and a mode that the measurement doesn't see can lie higher."], "ground_state": {"method": "r²SCAN", "program": "our DFT code", "energy_above_hull_meV_per_atom": 0, "magnetic_order_without_4f_moments": "none"}, "notes_on_the_results": {"notes": ["The Born charges, as means over directions and each element's atoms, are 4.05 for Dy, 3.63 for As and −1.92 for O. A line's dipole needn't follow from the mean Born charges, since their principal values run from −2.87 to −1.07 for O."]}, "run_times": {"this_property": ["Our DFT code, r²SCAN DFPT Γ-point phonons, permittivity and Born charges with their ground state (12 atoms, 4×4×4 k-mesh, 4×4×4 k-mesh for the field's response in a reduced basis, 8×8×8 k-mesh for the sum of the electric susceptibility): 1.9 min on 16 vCPUs (AMD EPYC)."]}}